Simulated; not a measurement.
{"formula": "Cs4AsH", "space_group": "C2/c", "property": "effective masses", "method": {"name": "r²SCAN+rVV10 without spin–orbit coupling or phonons, as the bare bands' conductivity masses, averaged over each edge's carriers at 300 K", "program": "The DFT code and BoltzTraP2 26.3.1", "known_error": "We have no test on bands as narrow as its holes', whose masses depend strongly on the functional, and whose real carriers often hop as small polarons, while in our tests the electrons' masses of 12 semiconductors were 8% off HSE06's."}, "notes": ["A carrier's mass is the harmonic mean over directions.", "The distance to the next band is the least at one k-point, among the states within 0.1 eV of the edge.", "Coordinates of k are in the reciprocal axes of the conventional cell."], "caution": "The crystal's structure or ground state is in some doubt; see the notes after the results.", "values": {"electron_mass_mₑ": 0.45, "electron_masses_by_direction_mₑ": {"at 2° from [10−1]": 0.39, "along b": 0.47, "at 22° from [101]": 0.5}, "electron_density_of_states_mass_mₑ": 0.42, "effective_density_of_conduction_states_at_300_K_per_cm3": 6.9e+18, "conduction_bottom_at": "Γ", "distance_to_the_next_conduction_band_eV": 0.46, "hole_mass_mₑ": 3.5, "hole_masses_by_direction_mₑ": {"at 12° from the normal to the bc plane": 2.3, "along b": 3.4, "at 12° from c": 7.5}, "hole_density_of_states_mass_mₑ": 5.5, "effective_density_of_valence_states_at_300_K_per_cm3": 3.3e+20, "valence_top_at": "near k = (0.37, 0, 0.13)", "distance_to_the_next_valence_band_eV": 0.0}, "structure": {"cell": {"a": 9.712, "b": 14.997, "c": 6.863, "beta": 107.58}, "sites": [["Cs", "8f", 0.1127, 0.1614, 0.0517], ["Cs", "8f", 0.1995, 0.4291, 0.3756], ["As", "4e", 0, 0.6391, 0.25], ["H", "4e", 0, 0.9968, 0.25]], "relaxed_in": "r²SCAN+rVV10", "starting_structure": "a calculated one from the Alexandria database"}, "ground_state": {"method": "r²SCAN+rVV10", "program": "dft", "energy_above_hull_meV_per_atom": 27, "magnetic_order": "none"}, "notes_on_the_results": {"notes": ["The remaining notes are on the crystal's structure and ground state.", "The crystal's relaxation moved far from the starting structure.", "At its size, the gap in r²SCAN+rVV10 is typically 20 to 40% too narrow, by our tests, and can be under half the real one."]}, "run_times": {"this_property": ["r²SCAN+rVV10 single point with band energies, 5 runs (12 atoms, 60 k-points): from 9 s (bands at 42 k-points) to 26 s (bands at 320 k-points) on 16 vCPUs (AMD EPYC), summing to 82 s.", "r²SCAN+rVV10 single point with band energies (12 atoms, 60 k-points, bands at 1 k-point): 20 s on 4 vCPUs (Intel Xeon).", "BoltzTraP2, band interpolation and Boltzmann transport (12 atoms, 7 bands, 514 irreducible k-points): 5 s on 4 vCPUs (AMD EPYC).", "Together these used 24 vCPU-minutes."]}}